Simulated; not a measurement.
{"material": "amorphous Si₈₄Ba₆B₅La₅ oxynitride with 22% N", "nominal_atomic_percent": {"B": 1.85, "Ba": 2.22, "La": 1.85, "N": 13.86, "O": 49.14, "Si": 31.08}, "how_its_cells_were_made": "The learned potential PET-MAD-S 1.6 cooled 6 melts of about 99 atoms (starting temperature 4300 to 4500 K) at 120 K/ps, with its pressure corrected to DFT's, to 45% of their starting temperature, and then to 300 K in a few ps. VASP, in r²SCAN+rVV10 without spin, then relaxed each glass's atoms and volume at 0 K. Springs kept the hot anions from pairing. So fast a quench leaves more disorder than a real glass has, and the composition may really crystallise or unmix.", "cells": 6, "density": {"method": "The volume that VASP's r²SCAN+rVV10 gave after the learned potential's quench.", "known_error": "It was 4% from the measured density (root mean square) in 45 oxide glasses and dense films.", "g_per_cm3": 2.89}, "thermal_conductivity": {"method": "Calculated by the harmonic theory of Allen and Feldman, in r²SCAN+rVV10 without spin, by our plane-wave PAW DFT code. That relaxed each cell's atoms again at its volume, to 0.003 eV/Å, and found its force constants by perturbation theory, at 500 eV and Γ. They were interpolated to 4×4×4 wavevectors, with the long-ranged forces of the Born charges. A mode's diffusivity sums its couplings to the others by the heat flux, and we gave that sum's delta function a Gaussian's standard deviation of 1.5 to 1.6 meV, which is four spacings of the lower half of the modes. The modes have Bose–Einstein statistics, and the structure is frozen at every temperature. Anharmonicity, the long free paths of sound waves, any electrons' heat and a film's interfaces are left out.", "known_error": "It usually reads low, and it failed its check on films. For about 55 bulk oxide glasses at room temperature, it gave a median 0.8 of the measured value, and 0.65 to 1.1 for eight in ten. About a quarter of those were measured as diffusivities, which we multiplied by our own heat capacities. For 19 oxide and nitride films the median was 0.8 too, but that range was 0.5 to 1.6, and it predicted the changes between one laboratory's films no better than assuming none. In–Zn and In–Ga–Zn oxides read 0.45 to 0.75, and no oxide of Hf or Zr could be checked. Other temperatures are nearly unchecked, and the cold values can be much lower still, as Si₃N₄'s was at 100 K.", "numerical_tests": "In tests on three to fourteen oxide cells each, other k-points, a higher cutoff or HSE06 moved the value at 300 K by under 2%. Twice the atoms moved Al₂O₃'s by 2%, and SiO₂'s by −1 ± 8%. VASP's force constants, with our own sum, agreed within 3% in two cells.", "cautions": ["Some of these results are doubtful; see the notes after them."], "at_300_k_w_per_m_k": 0.794, "its_standard_error_over_the_cells": 0.02, "by_cell_at_300_k_w_per_m_k": {"1": 0.804, "2": 0.735, "3": 0.791, "4": 0.781, "5": 0.851, "6": 0.799}, "thermal_diffusivity_at_300_k_mm2_per_s": 0.448, "by_temperature_w_per_m_k": {"100 K": 0.368, "150 K": 0.527, "200 K": 0.643, "250 K": 0.728, "300 K": 0.794, "400 K": 0.884, "500 K": 0.941, "600 K": 0.978}, "notes_on_the_results": {"cautions": ["In cell 1, some interpolated modes away from Γ are imaginary, and are left out."]}}, "minimum_thermal_conductivity": {"method": "Cahill and Pohl's formula, for comparison, with the speeds of sound from Voigt's averages of VASP's r²SCAN+rVV10 elastic constants. For those a learned potential proposed how the ions follow a strain.", "known_error": "For about 75 oxides and nitrides, the value at 300 K was a median 1.0 times the measured one, and 0.7 to 1.6 for eight in ten. Such cells' Young's moduli average about a fifth under the measured ones, so the speeds are probably a tenth low.", "longitudinal_and_transverse_speeds_km_per_s": [5.84, 3.34], "at_300_k_w_per_m_k": 1.0, "at_high_temperature_w_per_m_k": 1.2}, "thermodynamics": {"method": "Our harmonic sums over the same r²SCAN+rVV10 modes of our DFT code, at constant volume.", "known_error": "They weren't checked against measurements. They leave out anharmonicity, expansion, the glass transition and the configurational entropy.", "heat_capacity_j_per_g_k": {"100 K": 0.221, "150 K": 0.344, "200 K": 0.45, "250 K": 0.539, "300 K": 0.615, "400 K": 0.729, "500 K": 0.807, "600 K": 0.861}, "vibrational_entropy_at_300_k_j_per_k_and_mole_of_atoms": 14.4, "zero_point_energy_mev_per_atom": 102.0}, "vibrations": {"method": "Our sums over the same harmonic r²SCAN+rVV10 modes and Allen–Feldman diffusivities of our DFT code, with the cells pooled. A participation ratio is 1 where all atoms share a mode's energy equally.", "known_error": "They weren't checked against measurements. In four cells of various glasses, VASP's wavenumbers agreed within about 5 cm⁻¹ (root mean square). So small a cell describes the lowest band poorly, and overstates a localised mode's participation ratio.", "columns": ["per cent of the modes", "their mean diffusivity in mm²/s", "per cent of the conductivity at 300 K", "their mean participation ratio at Γ", "per cent of the infrared intensity at Γ, by the Born charges of every cell"], "by_wavenumber_per_cm": {"0 to 100": [6.5, 0.668, 16.1, 0.17, 0.4], "100 to 200": [11.6, 0.594, 24.6, 0.43, 0.9], "200 to 300": [11.7, 0.52, 20.1, 0.43, 1.4], "300 to 400": [12.4, 0.451, 16.6, 0.47, 4.0], "400 to 500": [11.5, 0.349, 10.4, 0.44, 8.0], "500 to 600": [6.0, 0.277, 3.6, 0.38, 3.6], "600 to 700": [5.9, 0.285, 3.0, 0.31, 4.0], "700 to 800": [7.1, 0.226, 2.3, 0.28, 6.1], "800 to 900": [6.1, 0.162, 1.1, 0.2, 12.8], "900 to 1000": [5.9, 0.127, 0.6, 0.14, 19.9], "1000 to 1100": [7.2, 0.219, 1.0, 0.19, 21.3], "1100 to 1200": [5.3, 0.231, 0.6, 0.15, 10.2], "1200 to 1300": [1.6, 0.151, 0.1, 0.06, 3.2], "1300 to 1400": [0.5, 0.074, 0.0, 0.03, 2.1], "1400 to 1500": [0.4, 0.065, 0.0, 0.02, 1.6], "1500 to 1600": [0.1, 0.026, 0.0, 0.02, 0.5]}}, "dielectric_response": {"method": "Perturbation theory in r²SCAN+rVV10 by our DFT code, on a shifted 2×2×2 mesh, with the ions' part from the harmonic modes at Γ. One soft mode can dominate that part in a cell, so these are medians over every cell.", "known_error": "These weren't themselves checked against measurements. In 356 oxide cells both constants were a median 2% above those of a method in VASP, whose static constant erred by about 25% against measured oxides. That one was 1.6 to 1.8 times too high for five of nine films with much La or Zr, and only 0.4 to 0.6 of the four highest measured constants, those of Nb₂O₅, SrTa₂O₆, LaLuO₃ and a bismuth borate.", "electronic_dielectric_constant": 2.71, "static_dielectric_constant": 6.33, "mean_born_charges_e": {"B": 2.26, "Ba": 2.64, "La": 3.78, "N": -2.08, "O": -1.78, "Si": 3.19}}, "run_times": ["r²SCAN+rVV10 relaxation, perturbation theory with a field and Allen–Feldman sums in our DFT code, 6 runs (95 to 100 atoms): 367 to 449 s each on 16 vCPUs (AMD EPYC)."]}